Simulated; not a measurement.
{"formula": "PdRhVS4", "space_group": "Imma", "property": "orbital make-up of the electronic states", "method": {"name": "r²SCAN, with Löwdin's projections of the states", "program": "our DFT code", "known_error": "In our tests on 61 crystals, our DFT code and VASP agreed within 0.05 eV on a centre and 1 point on a share nine times in ten, but another choice of orbitals often changes a share by 10 to 60% of itself, and typically moves a centre by 0.1 eV, or by 0.3 for an early metal's d and 0.7 for a metal's p."}, "notes": ["Our DFT code projects the states on free atoms' orbitals, made orthogonal by Löwdin's method, and our own script averages over energy, so counts and shares are approximate.", "A shell's centre is the mean energy of the middle 80% of its filled states, over all its element's atoms, and its marks are the means around their 10% and 90% points. Its count includes its share of the bonds, so a formally empty shell has one too.", "Energies are from the Fermi level, and states are counted down to −12 eV, or −17 for V 3d and S 3p. A shell may have gaps between its marks, so its centre is a mean and needn't be a level. Weight in a distant band can pull a mark far out, and the centre too.", "Densities of states are of both spins, and are converged to about 5%, except beside narrow peaks and in dips. Those at the Fermi level are averaged over about 0.1 eV, so beside a steep edge they take in its tail.", "The rest of the states lies in shells that aren't named, such as most elements' outer s, or in no orbital, as between the atoms. Most metals' empty p shells aren't projected on, so their neighbours' counts and shares take in part of that weight.", "The remaining notes are on the crystal's structure and ground state.", "Without a U, r²SCAN can turn an insulating sulfide or selenide with moments into a metal, as r²SCAN did GaV₄S₈ in our tests, though most such metals had no gap in HSE06 either.", "r²SCAN can give a metal moments that are too large, or that the real one lacks, and can choose the wrong order."], "structure": {"cell": {"a": 6.814, "b": 7.241, "c": 9.935}, "sites": [["Pd", "4e", 0, 0.25, 0.6303], ["Rh", "4a", 0, 0, 0], ["V", "4c", 0.25, 0.25, 0.25], ["S", "8h", 0, 0.0198, 0.24], ["S", "8i", 0.2272, 0.25, 0.0083]], "relaxed_in": "r²SCAN", "starting_structure": "a calculated one from the Alexandria database"}, "values": {"filled_shells": {"Pd 4d": {"electrons_per_atom": 8.9, "centre_eV": -2.89, "lower_mark_eV": -5.3, "upper_mark_eV": -0.8}, "Rh 4d": {"electrons_per_atom": 7.8, "centre_eV": -2.92, "lower_mark_eV": -5.6, "upper_mark_eV": -0.9}, "V 3d": {"electrons_per_atom": 3.7, "centre_eV": -2.17, "lower_mark_eV": -6.2, "upper_mark_eV": -0.3}, "S 3p": {"electrons_per_atom": 4.5, "centre_eV": -4.03, "lower_mark_eV": -6.0, "upper_mark_eV": -1.1}}, "states_at_the_fermi_level_per_eV_per_atom": 0.69, "mean_states_per_eV_per_atom_in_ranges_from_the_fermi_level": {"−1.5 to 0 eV": 0.78, "−0.3 to 0 eV": 0.62, "0 to 0.3 eV": 0.59, "0 to 1.5 eV": 0.37}, "shares_at_the_fermi_level_percent": {"S 3p": 39, "Pd 4d": 20, "V 3d": 20, "Rh 4d": 16, "the rest": 5}, "states_at_the_fermi_level_per_eV_per_atom_of_its_element": {"Pd 4d": 0.98, "Rh 4d": 0.76, "V 3d": 0.96, "S 3p": 0.47}}, "ground_state": {"method": "r²SCAN", "program": "our DFT code", "energy_above_hull_meV_per_atom": 87, "magnetic_order": "ferromagnetic"}, "notes_on_the_results": {"notes": ["Within 1.5 eV of the Fermi level the density of states, per eV and atom and averaged over about 0.1 eV, is highest (0.91) at −1.00 eV. Within 1.5 eV of the Fermi level it is lowest (0.068) at +1.00 eV."]}, "run_times": {"this_property": ["Our DFT code, r²SCAN single point with density of states (14 atoms, 7×7×7 k-mesh, 13×13×13 k-mesh for the density of states, spin-polarised): 65 s on 16 vCPUs (AMD EPYC)."]}}